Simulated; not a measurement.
{"formula": "Na2PtI6", "space_group": "R-3", "property": "electric field gradients and quadrupole couplings", "method": {"name": "r²SCAN+rVV10", "program": "dft", "known_error": "In our tests on 74 crystals, 83 quadrupole couplings of various elements lay typically 10% from the measured ones, and within 25% four times in five, though small ones can be far off."}, "notes": ["The gradients are for atoms at rest. Vzz is the tensor's principal value of largest size. A coupling is the size of eQVzz/h, for the isotope's tabulated quadrupole moment Q (Stone, IAEA, INDC(NDS)-0833, 2021).", "Spin–orbit coupling is left out, which can move the gradients at and beside Pt and I. In our tests it moved some heavy elements' by next to nothing, and Bi's in Bi₂Se₃ by over half.", "The remaining notes are on the crystal's structure and ground state.", "In our tests on compounds of Rh, Ir, Pd, Pt or Au with oxygen or a halogen, the gap in r²SCAN+rVV10 was typically 30 to 50% narrower than HSE06's, which may itself be too wide.", "With spin–orbit coupling a gap in r²SCAN+rVV10 is usually too narrow, so it needn't be nearer the real one than the gap without."], "structure": {"cell": {"a": 7.556, "c": 19.004}, "sites": [["Na", "6c", 0, 0, 0.3127], ["Pt", "3a", 0, 0, 0], ["I", "18f", 0.0396, 0.3068, 0.0835]], "relaxed_in": "r²SCAN+rVV10", "starting_structure": "a calculated one, made by putting other elements into a structure from the Materials Project or the Crystallography Open Database and relaxing it with the learned potential PET-OMat"}, "values": {"sites": {"Na": {"Vzz_1e21_V_per_m2": 0.28, "asymmetry": 0.0, "isotope": "23Na", "quadrupole_coupling_size_MHz": 0.709, "highest_NQR_line_MHz": 0.355}, "Pt": {"Vzz_1e21_V_per_m2": null}, "I": {"Vzz_1e21_V_per_m2": 78.8, "asymmetry": 0.09, "Vzz_axis": "towards a neighbouring Pt", "isotope": "127I", "quadrupole_coupling_size_MHz": 1311, "highest_NQR_line_MHz": 393}}}, "ground_state": {"method": "r²SCAN+rVV10", "program": "dft", "energy_above_hull_meV_per_atom": 7, "magnetic_order": "none"}, "notes_on_the_results": {"notes": ["In 10²¹ V/m², Vzz comes out as −0.11 (asymmetry 0.00) at Pt. That isn't given as a value, since it's what is left of large parts that cancel, on which our codes have disagreed.", "Among the atoms of I, Vzz lies along 3 different directions.", "By Löwdin's projections, I's p orbital along the axis of Vzz holds 1.43 electrons, and the two across it 1.93 each on average. These counts move charge from anions to cations, so they compare only between sites with like neighbours, and to about 0.03 electron. In our tests such counts followed large changes of a gradient, but not always those of about 10%."]}, "run_times": {"this_property": ["r²SCAN+rVV10 single point with electric field gradients (9 atoms, 5×5×5 k-mesh): 22 s on 4 vCPUs (Intel Xeon).", "r²SCAN+rVV10 single point (9 atoms, 5×5×5 k-mesh): 45 s on 4 vCPUs (Intel Xeon).", "Together these used 4.5 vCPU-minutes."]}}